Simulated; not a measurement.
{"formula": "PdCrTeO6", "space_group": "P4_2nm", "property": "relaxed structure and formation energy", "method": {"name": "r²SCAN", "program": "dft", "known_error": "On oxides and halides in our tests, it missed measured formation enthalpies by 0.07 eV per atom and volumes by 1% on average. Its competing phases and elements may have used any of our builds. Put on one zero, their energies agreed within 0.13 meV per atom in nine of ten, but about one magnetic run in fifty ended in another state."}, "notes": ["A learned potential took the relaxation's first steps, and DFT finished it. No distortion of lower symmetry was looked for, except any that an order of spins or orbitals brings, so the crystal may be unstable against one.", "The values with spin–orbit coupling rest on a further run, with no atom moved and the spins started along c. All the others leave it out.", "The hull is built from a list of measured and predicted phases of these elements, in the same method. Most of those were relaxed by a learned potential and then loosely by DFT, which in a few left the potential's cell as it was.", "In our tests the cohesive energies of 22 transition metals missed by 0.4 eV per atom on average, and a compound carries its elements' errors in proportion.", "The states at the Fermi level are averaged over about 0.1 eV.", "A label such as O1 counts that element's sites, in the structure's order.", "Our list of phases has no other structure of this formula, so none was compared.", "Without a U, r²SCAN can turn an insulating oxide or halide with moments into a metal.", "r²SCAN can give a metal moments that are too large, or that the real one lacks, and can choose the wrong order."], "caution": "Some of these results are doubtful; see the notes after them.", "structure": {"cell": {"a": 4.61, "c": 9.259}, "sites": [["Pd", "2a", 0, 0, 0], ["Cr", "2a", 0, 0, 0.3319], ["Te", "2a", 0, 0, 0.6664], ["O", "4c", 0.1857, 0.1857, 0.5019], ["O", "4c", 0.1974, 0.1974, 0.8232], ["O", "4c", 0.2018, 0.2018, 0.1731]], "relaxed_in": "r²SCAN", "before_relaxation": {"source": "a calculated one from the Alexandria database", "space_group": "P4_2nm", "cell": {"a": 4.708, "c": 9.355}, "sites": [["Pd", "2a", 0, 0, 0], ["Cr", "2a", 0, 0, 0.3331], ["Te", "2a", 0, 0, 0.6662], ["O", "4c", 0.1875, 0.1875, 0.5034], ["O", "4c", 0.1942, 0.1942, 0.828], ["O", "4c", 0.1982, 0.1982, 0.1707]]}}, "values": {"formation_energy_eV_per_atom": -1.251, "energy_above_hull_meV_per_atom": 41, "cohesive_energy_eV_per_atom": 4.24, "band_gap_eV": 0.0, "states_at_fermi_level_per_eV_per_atom": 0.15, "unenhanced_sommerfeld_coefficient_mJ_per_K2_per_mol_of_atoms": 0.35, "density_g_per_cm3": 6.45, "volume_Å3_per_atom": 10.93, "magnetic_order": "ferrimagnetic", "kind_of_order_is_decided_in_this_method": false, "net_moment_μB_per_formula_unit": 0.76, "formation_energy_with_spin_orbit_eV_per_atom": -1.244, "band_gap_with_spin_orbit_eV": 0.0, "states_at_fermi_level_with_spin_orbit_per_eV_per_atom": 0.15, "dimensions_of_bonding": 3, "is_polar": true, "nearest_neighbours_Å": {"Te–O": 1.94, "Cr–O": 1.97, "Pd–O": 2.05}, "neighbours": {"Pd": "6 O (2 at 2.05, 2 at 2.07 and 2 at 2.08 Å) [PdO₆ octahedron, angles 76 to 102°]", "Cr": "6 O (4 at 1.97 and 2 at 1.99 Å) [CrO₆ octahedron, angles 75 to 101°]", "Te": "6 O (4 at 1.94 and 2 at 1.95 Å) [TeO₆ octahedron, angles 77 to 100°]", "O1": "1 Te at 1.95 Å, 1 Cr at 1.99 Å and 1 Pd at 2.05 Å", "O2": "1 Te at 1.94 Å, 1 Cr at 1.97 Å and 1 Pd at 2.08 Å", "O3": "1 Te at 1.94 Å, 1 Cr at 1.97 Å and 1 Pd at 2.07 Å"}, "shortest_distances_of_other_pairs_Å": {"Pd–Cr": 3.07}, "lowest_mixture_of_other_formulas": [{"formula": "Cr2TeO6", "space_group": "P4_2/mnm", "share_of_atoms": 0.5, "formation_energy_eV_per_atom": -1.886}, {"formula": "Pd2O3", "space_group": "Cmmm", "share_of_atoms": 0.278, "formation_energy_eV_per_atom": -0.51, "structure_is_from": "OQMD"}, {"formula": "TeO3", "space_group": "R-3c", "share_of_atoms": 0.222, "formation_energy_eV_per_atom": -0.932, "structure_is_from": "the Materials Project"}], "energy_above_that_mixture_meV_per_atom": 41}, "notes_on_the_results": {"notes": ["Through its 6 O, Pd shares edges with 1 Cr and 1 Te, and corners with 4 Cr and 4 Te. Through its 6 O, Cr shares edges with 1 Pd and 1 Te, and corners with 4 Pd and 4 Te. Through its 6 O, Te shares edges with 1 Pd and 1 Cr, and corners with 4 Pd and 4 Cr.", "The formation energy is relative to fcc Pd (ferromagnetic in r²SCAN, unlike the real metal; the moments lower that metal by about 10 meV per Pd atom), antiferromagnetic bcc Cr, trigonal Te and O₂ molecules.", "The magnetic order is undecided, since the lowest states are too close to rank with confidence.", "In its magnetic order, a distortion strains the crystal by up to 0.3% and shifts atoms by up to 0.05 Å, which is averaged out in the structure that is given. Before that averaging, half of Pd has 6 O (2 at 2.04, 2 at 2.12 and 2 at 2.14 Å) and half has 6 O (2 at 2.02, 2 at 2.03 and 2 at 2.06 Å); half of Cr has 6 O (2 at 1.96 and 4 at 1.97 Å) and half has 6 O (4 at 1.97 and 2 at 2.01 Å).", "Its electrons could fill whole bands, but these overlap the next by at least 0.70 eV."]}, "run_times": {"relaxation_and_ground_state": ["The learned potential PET-OMat, first guess at the structure, which DFT may not use (18 atoms): 12 s on 4 vCPUs (AMD EPYC).", "r²SCAN single point, 6 runs (18 atoms): from 20 s (150 k-points, light settings) to 36 s (150 k-points, spin-polarised, light settings) on 4 vCPUs (AMD EPYC), summing to 2.8 min.", "r²SCAN single point, 18 runs (spin-polarised): from 13 s (18 atoms, 150 k-points, light settings) to 57 s (36 atoms, 243 k-points) on 16 vCPUs (AMD EPYC), summing to 7.4 min.", "r²SCAN relaxation, 4 runs (spin-polarised): from 39 s (18 atoms, 192 k-points, 8 steps) to 59 s (18 atoms, 192 k-points, 10 steps) on 16 vCPUs (AMD EPYC), summing to 3.0 min.", "r²SCAN single point (18 atoms, 486 k-points, spin-polarised): 73 s on 16 vCPUs (AMD EPYC).", "r²SCAN single point with band energies, 4 runs (18 atoms, 486 k-points, spin-polarised): from 47 s (bands at 19 k-points) to 2.3 min (bands at 618 k-points) on 16 vCPUs (AMD EPYC), summing to 5.3 min.", "r²SCAN single point with density of states (18 atoms, 128 k-points, 1,024-point k-mesh for the density of states, spin-polarised): 45 s on 16 vCPUs (AMD EPYC).", "r²SCAN+SOC single point with density of states (18 atoms, 128 k-points, 1,024-point k-mesh for the density of states): 4.8 min on 16 vCPUs (AMD EPYC).", "Together these used 6.2 vCPU-hours."]}}